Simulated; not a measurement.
{"material": "amorphous Zr₈₅Hf₁₅ oxide", "nominal_atomic_percent": {"Hf": 5.0, "O": 66.67, "Zr": 28.33}, "how_its_cells_were_made": "The learned potential PET-MAD-S 1.6 cooled 6 melts of about 99 atoms (starting temperature 3600 to 4000 K) at 78 to 240 K/ps, with its pressure corrected to DFT's, to 45% of their starting temperature, and then to 300 K in a few ps. VASP, in r²SCAN+rVV10 without spin, then relaxed each glass's atoms and volume at 0 K. Springs kept the hot anions from pairing. So fast a quench leaves more disorder than a real glass has, and the composition may really crystallise or unmix.", "cells": 6, "density": {"method": "The volume that VASP's r²SCAN+rVV10 gave after the learned potential's quench.", "known_error": "It was 4% from the measured density (root mean square) in 45 oxide glasses and dense films.", "g_per_cm3": 6.08}, "thermal_conductivity": {"method": "Calculated by the harmonic theory of Allen and Feldman, in r²SCAN+rVV10 without spin, by our plane-wave PAW DFT code. That relaxed each cell's atoms again at its volume, to 0.003 eV/Å, and found its force constants by perturbation theory, at 500 eV and Γ. They were interpolated to 4×4×4 wavevectors, with the long-ranged forces of the Born charges. A mode's diffusivity sums its couplings to the others by the heat flux, and we gave that sum's delta function a Gaussian's standard deviation of 1.1 to 1.2 meV, which is four spacings of the lower half of the modes. The modes have Bose–Einstein statistics, and the structure is frozen at every temperature. Anharmonicity, the long free paths of sound waves, any electrons' heat and a film's interfaces are left out.", "known_error": "It usually reads low, and it failed its check on films. For about 55 bulk oxide glasses at room temperature, it gave a median 0.8 of the measured value, and 0.65 to 1.1 for eight in ten. About a quarter of those were measured as diffusivities, which we multiplied by our own heat capacities. For 19 oxide and nitride films the median was 0.8 too, but that range was 0.5 to 1.6, and it predicted the changes between one laboratory's films no better than assuming none. In–Zn and In–Ga–Zn oxides read 0.45 to 0.75, and no oxide of Hf or Zr could be checked. Other temperatures are nearly unchecked, and the cold values can be much lower still, as Si₃N₄'s was at 100 K.", "numerical_tests": "In tests on three to fourteen oxide cells each, other k-points, a higher cutoff or HSE06 moved the value at 300 K by under 2%. Twice the atoms moved Al₂O₃'s by 2%, and SiO₂'s by −1 ± 8%. VASP's force constants, with our own sum, agreed within 3% in two cells.", "cautions": ["Some of these results are doubtful; see the notes after them."], "at_300_k_w_per_m_k": 0.996, "its_standard_error_over_the_cells": 0.02, "by_cell_at_300_k_w_per_m_k": {"1": 1.06, "2": 0.995, "3": 0.921, "4": 1.02, "5": 1.02, "6": 0.954}, "thermal_diffusivity_at_300_k_mm2_per_s": 0.394, "by_temperature_w_per_m_k": {"100 K": 0.472, "150 K": 0.676, "200 K": 0.823, "250 K": 0.925, "300 K": 0.996, "400 K": 1.08, "500 K": 1.13, "600 K": 1.16}, "notes_on_the_results": {"cautions": ["In cell 5, the Bragg reflections are near or over our limit for a glass, so there may be some crystalline order."]}}, "minimum_thermal_conductivity": {"method": "Cahill and Pohl's formula, for comparison, with the speeds of sound from Voigt's averages of VASP's r²SCAN+rVV10 elastic constants. For those a learned potential proposed how the ions follow a strain.", "known_error": "For about 75 oxides and nitrides, the value at 300 K was a median 1.0 times the measured one, and 0.7 to 1.6 for eight in ten. Such cells' Young's moduli average about a fifth under the measured ones, so the speeds are probably a tenth low.", "longitudinal_and_transverse_speeds_km_per_s": [5.85, 3.05], "at_300_k_w_per_m_k": 1.1, "at_high_temperature_w_per_m_k": 1.2}, "thermodynamics": {"method": "Our harmonic sums over the same r²SCAN+rVV10 modes of our DFT code, at constant volume.", "known_error": "They weren't checked against measurements. They leave out anharmonicity, expansion, the glass transition and the configurational entropy.", "heat_capacity_j_per_g_k": {"100 K": 0.16, "150 K": 0.252, "200 K": 0.325, "250 K": 0.378, "300 K": 0.416, "400 K": 0.464, "500 K": 0.491, "600 K": 0.507}, "vibrational_entropy_at_300_k_j_per_k_and_mole_of_atoms": 18.8, "zero_point_energy_mev_per_atom": 68.2}, "vibrations": {"method": "Our sums over the same harmonic r²SCAN+rVV10 modes and Allen–Feldman diffusivities of our DFT code, with the cells pooled. A participation ratio is 1 where all atoms share a mode's energy equally.", "known_error": "They weren't checked against measurements. In four cells of various glasses, VASP's wavenumbers agreed within about 5 cm⁻¹ (root mean square). So small a cell describes the lowest band poorly, and overstates a localised mode's participation ratio.", "columns": ["per cent of the modes", "their mean diffusivity in mm²/s", "per cent of the conductivity at 300 K", "their mean participation ratio at Γ", "per cent of the infrared intensity at Γ, by the Born charges of every cell"], "by_wavenumber_per_cm": {"0 to 50": [0.9, 1.362, 4.2, 0.19, 0.0], "50 to 100": [5.4, 0.614, 11.0, 0.25, 0.7], "100 to 150": [8.9, 0.494, 14.3, 0.29, 1.4], "150 to 200": [9.0, 0.464, 13.2, 0.36, 3.1], "200 to 250": [9.1, 0.398, 11.0, 0.42, 7.3], "250 to 300": [9.0, 0.361, 9.4, 0.44, 13.6], "300 to 350": [8.3, 0.332, 7.6, 0.43, 14.7], "350 to 400": [7.7, 0.33, 6.5, 0.41, 15.9], "400 to 450": [7.7, 0.337, 6.2, 0.4, 15.3], "450 to 500": [7.5, 0.314, 5.2, 0.37, 9.4], "500 to 550": [7.1, 0.292, 4.2, 0.35, 7.4], "550 to 600": [5.7, 0.276, 2.9, 0.31, 5.1], "600 to 650": [3.0, 0.203, 1.0, 0.27, 2.1], "650 to 700": [3.6, 0.249, 1.3, 0.31, 1.2], "700 to 750": [3.8, 0.26, 1.3, 0.24, 1.2], "750 to 800": [2.4, 0.175, 0.5, 0.14, 1.1], "800 to 850": [0.9, 0.111, 0.1, 0.07, 0.5]}}, "dielectric_response": {"method": "Perturbation theory in r²SCAN+rVV10 by our DFT code, on a shifted 2×2×2 mesh, with the ions' part from the harmonic modes at Γ. One soft mode can dominate that part in a cell, so these are medians over every cell.", "known_error": "These weren't themselves checked against measurements. In 356 oxide cells both constants were a median 2% above those of a method in VASP, whose static constant erred by about 25% against measured oxides. That one was 1.6 to 1.8 times too high for five of nine films with much La or Zr, and only 0.4 to 0.6 of the four highest measured constants, those of Nb₂O₅, SrTa₂O₆, LaLuO₃ and a bismuth borate.", "electronic_dielectric_constant": 4.64, "static_dielectric_constant": 21.8, "mean_born_charges_e": {"Hf": 5.11, "O": -2.59, "Zr": 5.18}}, "notes_on_the_results": {"remarks": ["1 of the 6 melts showed Bragg peaks at first, and ended amorphous only when cooled again, faster."]}, "run_times": ["r²SCAN+rVV10 relaxation, perturbation theory with a field and Allen–Feldman sums in our DFT code, 6 runs (99 atoms): 523 to 615 s each on 16 vCPUs (AMD EPYC)."]}